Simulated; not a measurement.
{"formula": "La3LuSe6", "space_group": "Pnnm", "property": "the gap and the moments in HISS, a hybrid with two range separations", "method": {"name": "a middle-range hybrid, starting from the crystal as relaxed in r²SCAN+rVV10", "program": "dft", "run_in": "HISS", "in_general": "HISS has exact exchange only at middle range (Lucero et al., 2012). Spin–orbit coupling and zero-point motion are left out. Allowing for those, in our tests it usually beat HSE06 in main-group semiconductors above 1.5 eV (tetrahedral ones mostly within 0.3), copper and silver halides, and wide-gap ionic crystals, though there it stays too narrow. Narrower gaps were too wide, and transition-metal oxides' by up to 3 eV. The DFT code gives the levels and the moments, and our own scripts find the band edges among them.", "caveats": ["The authors of HISS fitted its three parameters partly to the band gaps of a small set of solids, and this crystal may have been among them."]}, "notes": ["The DFT code calculated the crystal as relaxed in r²SCAN+rVV10, with no atom moved, in HISS, which has exact exchange only at middle range, on PBE: at most 36%, where two electrons are 0.8 Å apart, and none where they meet or are far apart."], "values": {"band_gap_by_HISS_in_eV": 1.28, "excess_of_the_least_direct_gap_over_the_band_gap_by_HISS_in_eV": 0}, "structure": {"cell": {"a": 14.684, "b": 17.66, "c": 4.166}, "sites": [["La", "4g", 0.2483, 0.1003, 0], ["La", "4g", 0.3191, 0.8492, 0], ["La", "4g", 0.4512, 0.2817, 0], ["Lu", "2a", 0, 0, 0], ["Lu", "2c", 0, 0.5, 0], ["Se", "4g", 0.1039, 0.2458, 0], ["Se", "4g", 0.1248, 0.89, 0], ["Se", "4g", 0.1865, 0.71, 0], ["Se", "4g", 0.187, 0.4772, 0], ["Se", "4g", 0.4091, 0.5774, 0], ["Se", "4g", 0.4767, 0.1046, 0]], "relaxed_in": "r²SCAN+rVV10", "starting_structure": "a measured one from the Crystallography Open Database"}, "notes_on_the_results": {"notes": ["Band gap (HISS): 1.28 eV, direct, at Γ. r²SCAN+rVV10's own gap is 0.68 eV, and direct."]}, "run_times": {"this_calculation": ["HISS single point with band energies (40 atoms, 6 k-points, bands at 3 k-points): 16 min on 32 vCPUs (Intel Xeon)."]}}